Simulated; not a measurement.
{"formula": "PuMo2Si2C", "space_group": "P4/mmm", "property": "orbital make-up of the electronic states", "method": {"name": "r²SCAN, with Löwdin's projections of the states", "program": "our DFT code", "known_error": "In our tests on 61 crystals, our DFT code and VASP agreed within 0.05 eV on a centre and 1 point on a share nine times in ten, but another choice of orbitals often changes a share by 10 to 60% of itself, and typically moves a centre by 0.1 eV, or by 0.3 for an early metal's d and 0.7 for a metal's p."}, "notes": ["Our DFT code projects the states on free atoms' orbitals, made orthogonal by Löwdin's method, and our own script averages over energy, so counts and shares are approximate.", "A shell's centre is the mean energy of the middle 80% of its filled states, over all its element's atoms, and its marks are the means around their 10% and 90% points. Its count includes its share of the bonds, so a formally empty shell has one too.", "Energies are from the Fermi level, and states are counted down to −12 eV, or −17 for Pu 6d, Mo 4d, Si 3p and C 2p. A shell may have gaps between its marks, so its centre is a mean and needn't be a level. Weight in a distant band can pull a mark far out, and the centre too.", "In reality the 5f states of Pu are much changed by spin–orbit coupling and by correlation, which are left out, so their figures are only a rough guide.", "Densities of states are of both spins, and are converged to about 5%, except beside narrow peaks and in dips. Those at the Fermi level are averaged over about 0.1 eV, so beside a steep edge they take in its tail.", "The rest of the states lies in shells that aren't named, such as most elements' outer s, or in no orbital, as between the atoms. Most metals' empty p shells aren't projected on, so their neighbours' counts and shares take in part of that weight.", "The d shell of Pu is wide enough to take in part of the neighbours' states, so its weight in the filled states and at the Fermi level can be too high.", "The remaining notes are on the crystal's structure and ground state.", "A partly filled 5f shell has several states in r²SCAN, and a calculation can end in one that is up to 0.1 eV per atom above the lowest, with another gap and another ranking of the magnetic orders. In our tests, r²SCAN's volumes for metals with moments on plutonium ran from 6% too small to 10% too large.", "The ground state's moments on plutonium are the spins alone, without the orbital moments that spin–orbit coupling brings. The real moments on plutonium, and their order, may be quite different, and in many such metals they vanish.", "DFT can miss strong correlation in the 5f bands of plutonium, so the real states at the Fermi level may be quite different.", "r²SCAN can give a metal moments that are too large, or that the real one lacks, and can choose the wrong order."], "structure": {"cell": {"a": 4.197, "c": 5.326}, "sites": [["Pu", "1a", 0, 0, 0], ["Mo", "2e", 0, 0.5, 0.5], ["Si", "2h", 0.5, 0.5, 0.2209], ["C", "1b", 0, 0, 0.5]], "relaxed_in": "r²SCAN", "starting_structure": "a calculated one, made by putting other elements into a structure from the Materials Project or the Crystallography Open Database and relaxing it with the learned potential PET-OMat"}, "values": {"filled_shells": {"Pu 6d": {"electrons_per_atom": 2.4, "centre_eV": null, "lower_mark_eV": null, "upper_mark_eV": -0.9}, "Pu 5f": {"electrons_per_atom": 5.4, "centre_eV": -0.98, "lower_mark_eV": -2.1, "upper_mark_eV": -0.4}, "Mo 4d": {"electrons_per_atom": 5.2, "centre_eV": -3.14, "lower_mark_eV": -7.2, "upper_mark_eV": -0.8}, "Si 3p": {"electrons_per_atom": 2.6, "centre_eV": -3.65, "lower_mark_eV": -7.0, "upper_mark_eV": -1.6}, "C 2p": {"electrons_per_atom": 3.0, "centre_eV": -4.42, "lower_mark_eV": -6.1, "upper_mark_eV": -2.2}}, "states_at_the_fermi_level_per_eV_per_atom": 0.33, "mean_states_per_eV_per_atom_in_ranges_from_the_fermi_level": {"−1.5 to 0 eV": 0.98, "−0.3 to 0 eV": 0.4, "0 to 0.3 eV": 0.53, "0 to 1.5 eV": 0.73}, "shares_at_the_fermi_level_percent": {"Mo 4d": 43, "Pu 5f": 31, "Si 3p": 11, "Pu 6d": 7, "C 2p": 4, "the rest": 4}, "states_at_the_fermi_level_per_eV_per_atom_of_its_element": {"Pu 6d": 0.14, "Pu 5f": 0.6, "Mo 4d": 0.42, "Si 3p": 0.11, "C 2p": 0.08}}, "ground_state": {"method": "r²SCAN", "program": "our DFT code", "energy_above_hull_meV_per_atom": 0, "magnetic_order": "antiferromagnetic"}, "notes_on_the_results": {"notes": ["Part of Pu 6d lies far down, among the s bands, which pull its lower mark down to −9.9 eV, and can pull its centre too, which comes out at −3.94 eV, so neither is given as a value.", "Within 1.5 eV of the Fermi level the density of states, per eV and atom and averaged over about 0.1 eV, is highest (1.76) at −0.95 eV. It stays above half of that from −1.53 to −0.58 eV, which reaches beyond those 1.5 eV. Within 1.5 eV of the Fermi level it is lowest (0.33) at the Fermi level."]}, "run_times": {"this_property": ["Our DFT code, r²SCAN single point with density of states (12 atoms, 252 k-points, 1,573-point k-mesh for the density of states, spin-polarised): 33 s on 16 vCPUs (Intel Xeon)."]}}